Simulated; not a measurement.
{"formula": "Ag(XeF2)2(PF6)", "space_group": "I4/mcm", "property": "orbital make-up of the electronic states", "method": {"name": "r²SCAN+rVV10, with Löwdin's projections of the states", "program": "our DFT code", "known_error": "In our tests on 61 crystals, our DFT code and VASP agreed within 0.05 eV on a centre and 1 point on a share nine times in ten, but another choice of orbitals often changes a share by 10 to 60% of itself, and typically moves a centre by 0.1 eV, or by 0.3 for an early metal's d and 0.7 for a metal's p."}, "notes": ["Our DFT code projects the states on free atoms' orbitals, made orthogonal by Löwdin's method, and our own script averages over energy, so counts and shares are approximate.", "A shell's centre is the mean energy of the middle 80% of its filled states, over all its element's atoms, and its marks are the means around their 10% and 90% points. Its count includes its share of the bonds, so a formally empty shell has one too.", "What a shell has below the lowest energy that is counted, as in the 2s bands of N, O and F, is left out, so its count can be short.", "Energies are from the valence-band top, and states are counted down to −12 eV. A shell may have gaps between its marks, so its centre is a mean and needn't be a level. Weight in a distant band can pull a mark far out, and the centre too.", "The shares of the highest filled and the lowest empty state are means over any states that are degenerate with them. Those within 0.3 eV can differ, since a flatter band nearby can outweigh that state.", "The rest of the states lies in shells that aren't named, such as most elements' outer s, or in no orbital, as between the atoms. Most metals' empty p shells aren't projected on, so their neighbours' counts and shares take in part of that weight.", "These states are calculated without spin–orbit coupling, which would split Xe 5p.", "The remaining notes are on the crystal's structure and ground state.", "A measured crystal that otherwise matches it is reported with a distortion to a lower symmetry, which the calculated one lacks.", "r²SCAN+rVV10 puts Cu's and Ag's filled d levels too high, so such a compound's gap is typically 1 to 2 eV too narrow, and can close."], "values": {"filled_shells": {"Ag 4d": {"electrons_per_atom": 9.8, "centre_eV": -0.92, "lower_mark_eV": -2.6, "upper_mark_eV": -0.4}, "P 3p": {"electrons_per_atom": 0.8, "centre_eV": -7.49, "lower_mark_eV": -7.7, "upper_mark_eV": -6.8}, "Xe 5p": {"electrons_per_atom": 4.7, "centre_eV": -3.47, "lower_mark_eV": -6.9, "upper_mark_eV": -1.7}, "F 2p": {"electrons_per_atom": 5.5, "centre_eV": -4.24, "lower_mark_eV": -7.2, "upper_mark_eV": -2.2}}, "shares_within_0.3_eV_of_the_valence_band_top_percent": {"Ag 4d": 76, "F 2p": 17, "Xe 5p": 4, "the rest": 3}, "shares_within_0.3_eV_of_the_conduction_band_bottom_percent": {"Xe 5p": 55, "F 2p": 27, "Ag 4d": 3, "the rest": 15}, "shares_of_the_highest_filled_state_percent": {"Ag 4d": 78, "F 2p": 19, "the rest": 3}, "shares_of_the_lowest_empty_state_percent": {"Xe 5p": 52, "F 2p": 24, "Ag 4d": 5, "the rest": 19}}, "structure": {"cell": {"a": 8.211, "c": 12.675}, "sites": [["Ag", "4d", 0, 0.5, 0], ["P", "4c", 0, 0, 0], ["Xe", "8e", 0.25, 0.25, 0.25], ["F", "8f", 0, 0, 0.1276], ["F", "16k", 0.0838, 0.1786, 0], ["F", "16l", 0.116, 0.616, 0.1464]], "relaxed_in": "r²SCAN+rVV10", "starting_structure": "a measured one from the Crystallography Open Database"}, "ground_state": {"method": "r²SCAN+rVV10", "program": "our DFT code", "energy_above_hull_meV_per_atom": 0, "magnetic_order": "none"}, "notes_on_the_results": {"notes": ["The remaining notes are on the crystal's structure and ground state.", "Its volume ends 6% smaller than in the measured structure from which it began. The calculation leaves out thermal and zero-point expansion.", "The crystal's relaxation began in space group I-4c2 with 28 atoms in the primitive cell, and ended within 0.03 Å of the higher symmetry of space group I4/mcm."]}, "run_times": {"this_property": ["Our DFT code, r²SCAN+rVV10 single point with density of states (28 atoms, 4×4×4 k-mesh, 9×9×9 k-mesh for the density of states): 73 s on 16 vCPUs (AMD EPYC)."]}}